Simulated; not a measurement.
{"formula": "ZnP2O6", "space_group": "C2/c", "property": "point defect", "of": {"defect": "F on O's site", "site": ["O", "8f", 0.1495, 0.2571, 0.191]}, "method": {"name": "DD-RSH-CAM supercell at one k-point, with the atoms held where r²SCAN left them after a search in PBEsol, and corrected for its size", "program": "VASP 6.6.1, with our DFT code for the band gap and the permittivities, and pydefect 0.10.1 for the correction", "known_error": "Seventeen donors' levels were 0.19 eV from measured ones on average, but the six deeper than 0.1 eV were 0.4 off and the worst 1.7."}, "notes": ["Only the nearest neighbours are listed, so longer bonds may be left out.", "In our tests on nine oxides of Zn, Cd or main-group metals, DD-RSH-CAM's gap was always wider than the measured one, by 0.7 eV on average. So this gap may be too wide, and levels may lie nearer one edge or both than is given.", "The remaining notes are on the crystal's structure and ground state.", "The gap in r²SCAN is typically 20 to 30% too narrow, by our tests."], "caution": "Some of these results are doubtful; see the notes after them.", "structure": {"cell": {"a": 9.752, "b": 8.874, "c": 4.982, "beta": 108.44}, "sites": [["Zn", "4e", 0, 0.117, 0.25], ["P", "8f", 0.2132, 0.4101, 0.241], ["O", "8f", 0.125, 0.0734, 0.6578], ["O", "8f", 0.148, 0.494, 0.4584], ["O", "8f", 0.1495, 0.2571, 0.191]], "relaxed_in": "r²SCAN", "starting_structure": "a measured one from the Crystallography Open Database"}, "values": {"host_band_gap_eV": 9.77, "stable_charges": [1, -1], "transition_levels": [{"charges": "+1/-1", "above_valence_band_eV": 6.96, "below_conduction_band_eV": 2.81}]}, "ground_state": {"method": "r²SCAN", "program": "our DFT code", "energy_above_hull_meV_per_atom": 0, "magnetic_order": "none"}, "notes_on_the_results": {"notes": ["Charges from +1 to −1 were calculated, in a supercell of 72 atoms whose images lie 9.8 Å apart. There, at one mean-value k-point, away from Γ, VASP relaxed 13 defect structures with PBEsol, and then, with r²SCAN, the best at each charge that the defect held. A relaxation stops, often at its first step in the second functional, once it is predicted to gain under 4 meV more in the first or 8 meV in the second, and that gain is counted. One that runs out of steps may have up to 50 meV left. The size correction (after Kumagai and Oba) uses a static permittivity of 5.6 to 7.5 by axis. Of three sites it is on the one that is lowest at a charge of +1, by 0.19 and 1.38 eV in PBEsol. Its other charges were started only there, and on another site its levels may differ.", "VASP then ran DD-RSH-CAM on three of the defect's structures and on the perfect cell, with the atoms held. Those are the states that were stable in r²SCAN or might become so, and the hybrid hasn't tested any other charge. The valence-band top is the perfect cell's highest level, moved by r²SCAN's step from its k-point to the true top, and the gap of 9.8 eV is DD-RSH-CAM's by our DFT code. DD-RSH-CAM's share of exact exchange falls from 100% at short range to 36% at long range, which is the inverse of the crystal's electronic permittivity, and is half way between at 0.3 Å.", "As the Fermi level rises through the gap, the defect's charge goes from +1 to −1. (+1/−1) lies 6.96 eV above the valence-band top and 2.81 eV below the conduction-band bottom. It takes more than one electron at once (negative U), and there the charge 0 lies 0.62 eV higher.", "Counting from the valence-band top, the study from r²SCAN's energies, in HSE06's gap of 7.1 eV, has (+1/−1) at 4.84 eV. That puts (+1/−1) 2.24 eV below HSE06's conduction-band bottom.", "At a charge of +1, it has 1 P at 1.54 Å, where O had 1 P at 1.48 Å. At a charge of −1, it has 1 Zn at 1.89 Å and 1 P at 2.21 Å, where O had 1 P at 1.48 Å and 1 Zn at 2.01 Å, and lies 1.3 Å off the site.", "At a charge of −1, DD-RSH-CAM leaves a force of 1.6 eV/Å, net of any in the perfect cell, on an atom, so that state might gain up to some tenths of an eV by relaxing."]}, "run_times": {"this_property": ["Our DFT code, r²SCAN DFPT permittivity and Born charges with their ground state (18 atoms, 48 k-points, further k-points of its own for the field's response): 13 s on 16 vCPUs (AMD EPYC).", "Our DFT code, RPA@r²SCAN dielectric matrix at one q-point with its ground state (18 atoms, 3 k-points, 853 empty bands, 150 eV screening cutoff): 13 s on 16 vCPUs (AMD EPYC).", "Our DFT code, DD-RSH-CAM single point (18 atoms, 30 k-points): 39 s on 16 vCPUs (AMD EPYC).", "Our DFT code, DD-RSH-CAM's screened stand-in single point with band energies (18 atoms, 30 k-points, bands at 3 k-points): 67 s on 16 vCPUs (AMD EPYC).", "Our DFT code, r²SCAN single point (18 atoms, 48 k-points): 9 s on 4 vCPUs (AMD EPYC).", "Our DFT code, HSE06 single point with band energies (18 atoms, 30 k-points, bands at 3 k-points): 57 s on 16 vCPUs (AMD EPYC).", "Our DFT code, r²SCAN single point with band energies (18 atoms, 90 k-points, bands at 4 k-points): 16 s on 4 vCPUs (AMD EPYC).", "Our DFT code, r²SCAN DFPT Γ-point phonons, permittivity and Born charges with their ground state (18 atoms, 48 k-points, further k-points of its own for the field's response): 29 s on 16 vCPUs (AMD EPYC).", "pydefect, finite-size charge corrections, 14 runs: 2 to 3 s each on 4 vCPUs (AMD EPYC), summing to 29 s.", "Its runs, timed or not, include those on the perfect crystal, and the semilocal search for the defect's structures."]}}